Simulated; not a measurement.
{"formula": "TeO2", "space_group": "P4_12_12", "property": "an insulator's gap by GW with its levels iterated, and r²SCAN's screening held", "method": {"name": "evGW₀, starting from the crystal as relaxed in r²SCAN", "program": "VASP 6.6.1; our DFT code", "as_run": ["evGW₀, by VASP on top of our DFT code's G₀W₀, on the structure that r²SCAN relaxed in our DFT code, without spin–orbit coupling or phonons. The levels in G are iterated, while the orbitals and the screening stay r²SCAN's."], "by_quantity": ["band gap, least direct gap: evGW₀"], "in_general": "The quasiparticle levels are put back into the Green's function until they reproduce themselves, while the orbitals and the screening stay r²SCAN's. That suits s and p semiconductors, and fails where r²SCAN's bands are poor. Spin–orbit coupling and phonons are left out. On nine simple solids it missed measured gaps, with phonons' effect removed, by 0.1 eV on average and 0.4 at worst. Our DFT code calculates the first step and VASP the further cycles. Our own scripts extrapolate the first step in plane waves and k-points, add the cycles' change, and interpolate onto denser bands."}, "notes": ["evGW₀, by VASP on top of our DFT code's G₀W₀, on the structure that r²SCAN relaxed in our DFT code, without spin–orbit coupling or phonons. The levels in G are iterated, while the orbitals and the screening stay r²SCAN's.", "Spin–orbit coupling on Te can narrow the gap by tenths of an eV or more where its p or d states form a band edge, above all a degenerate one."], "values": {"band_gap_by_evGW₀_in_eV": 4.74, "least_direct_gap_by_evGW₀_in_eV": 4.81}, "structure": {"cell": {"a": 4.845, "c": 7.7}, "sites": [["Te", "4a", 0.0299, 0.0299, 0], ["O", "8b", 0.1392, 0.2618, 0.1841]], "relaxed_in": "r²SCAN", "starting_structure": "a measured one from the Crystallography Open Database"}, "notes_on_the_results": {"notes": ["Band gap by evGW₀: 4.74 eV, indirect, from a point near k = (0.36, 0, 0) to a point near k = (0.25, 0.25, 0). The least direct gap is 4.81 eV, at a point near k = (0.24, 0.24, 0). Other k-points, in another valley or along a flat band, lie so near an edge in energy that whether the gap is direct is too close to tell. Here k is in the reciprocal axes of the conventional cell.", "Between the two edge states r²SCAN gives a gap of 3.43 eV, one step of GW from it gives 4.59 and evGW₀ gives 4.74.", "One step keeps only the share Z of the correction, 0.77 at the top and 0.81 at the bottom, and iterating the levels restores part of the rest.", "Convergence: the first step is our DFT code's, extrapolated in its k-mesh and basis, with a remainder that is fitted to higher cutoffs in small cells. What the cycles add to it is VASP's, on 16 k-points with the screening cut off at 100 eV. The numerical error is about ±0.10 eV, its largest part from the first step's extrapolations."], "on_the_method": {"caveats": ["The numerical error is about ±0.10 eV, its largest part from the first step's extrapolations."], "uncertainty_of_the_calculation": {"band gap": "0.1 eV"}}}, "run_times": {"this_calculation": ["Our DFT code, G₀W₀@r²SCAN quasiparticle energies with their ground state, 6 runs (12 atoms): from 18 s (4 k-points, 466 bands, 100 eV screening cutoff) to 13 min (4 k-points, 1,777 bands, 260 eV screening cutoff) on 4 vCPUs, summing to 27 min.", "Our DFT code, r²SCAN single point with band energies (12 atoms, 75 k-points, bands at 5 k-points): 4 s on 4 vCPUs (AMD EPYC)."]}}